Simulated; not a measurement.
{"formula": "Ti3Zn2N", "space_group": "P4_132", "property": "electric field gradients and quadrupole couplings", "method": {"name": "r²SCAN", "program": "dft", "known_error": "In our tests on 74 crystals, none a known magnet or with a U, 83 quadrupole couplings lay typically 10% from the measured ones, but small ones can be far off, and in four salts with nearly degenerate d orbitals Fe's Mössbauer splittings were mostly 1.6 to 3 times too large."}, "notes": ["The gradients are for atoms at rest. Vzz is the tensor's principal value of largest size. A coupling is the size of eQVzz/h, for the isotope's tabulated quadrupole moment Q (Stone, IAEA, INDC(NDS)-0833, 2021).", "The gradients are those of the magnetic state, whose order, uneven filling of the orbitals or slight distortion can give a site a gradient or an asymmetry that the structure's symmetry forbids. Where it makes a site's atoms differ, the largest is given. An NQR line leaves out the hyperfine field of that order, which would split it.", "The remaining notes are on the crystal's structure and ground state.", "r²SCAN can give a metal moments that are too large, or that the real one lacks, and can choose the wrong order."], "caution": "Some of these results are doubtful; see the notes after them.", "structure": {"cell": {"a": 6.825}, "sites": [["Ti", "12d", 0.125, 0.2098, 0.4598], ["Zn", "8c", 0.0732, 0.0732, 0.0732], ["N", "4a", 0.375, 0.375, 0.375]], "relaxed_in": "r²SCAN", "starting_structure": "a calculated one from the Alexandria database"}, "values": {"sites": {"Ti": {"Vzz_1e21_V_per_m2": 5.59, "asymmetry": 0.81, "isotope": "49Ti", "quadrupole_coupling_size_MHz": 33.4, "highest_NQR_line_MHz": 6.65}, "Zn": {"Vzz_1e21_V_per_m2": -2.92, "asymmetry": 0.0, "isotope": "67Zn", "quadrupole_coupling_size_MHz": 8.6, "highest_NQR_line_MHz": 2.58}, "N": {"Vzz_1e21_V_per_m2": -0.11, "asymmetry": 0.0, "Vzz_axis": "along ⟨111⟩", "isotope": "14N", "quadrupole_coupling_size_MHz": 0.056, "highest_NQR_line_MHz": 0.042}}}, "ground_state": {"method": "r²SCAN", "program": "dft", "energy_above_hull_meV_per_atom": 48, "magnetic_order": "ferromagnetic"}, "notes_on_the_results": {"notes": ["Among the atoms of N, Vzz lies along 4 different directions.", "By Löwdin's projections, N's p orbital along the axis of Vzz holds 1.45 electrons, and the two across it 1.43 each on average. These counts move charge from anions to cations, so they compare only between sites with like neighbours, and to about 0.03 electron. In our tests an imbalance of under 0.2 electron followed the gradient poorly.", "At Ti and Zn, a coarser mesh of k-points may change the gradient by up to a quarter, or by 0.04 × 10²¹ V/m² where it is small.", "Where the asymmetry is near 1, Vzz's sign and axis say little."]}, "run_times": {"this_property": ["r²SCAN single point with electric field gradients, 2 runs (24 atoms, spin-polarised): 44 s (250 k-points) and 99 s (686 k-points) on 16 vCPUs (AMD EPYC).", "r²SCAN single point (24 atoms, 432 k-points, spin-polarised): 77 s on 16 vCPUs (AMD EPYC).", "Together these used 59 vCPU-minutes."]}}